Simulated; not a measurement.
{"formula": "Li5Cu(PO4)2", "space_group": "Pm", "property": "spin–orbit splittings at the band edges", "method": {"name": "r²SCAN with spin–orbit coupling", "program": "dft", "known_error": "In our tests on 11 semiconductors with no atom heavier than tellurium, r²SCAN's split-off energies were typically 5% under the measured ones (in Carrier and Wei, arXiv:cond-mat/0403409), while its gaps are usually too narrow, and its spin splittings have had only one test against measurement (Sakano et al., arXiv:1205.3005)."}, "notes": ["The bands, and so the gap, were made self-consistent with spin–orbit coupling, with no atom moved.", "Coordinates of k are in the reciprocal axes of the conventional cell.", "The remaining notes are on the crystal's structure and ground state.", "r²SCAN binds monovalent Cu in oxides too weakly against divalent Cu and the metal, by about 0.1 eV for each Cu atom in our test against measurement. So it makes Cu₂O unstable against CuO and Cu, though the real one is stable.", "r²SCAN puts Cu's and Ag's filled d levels too high, so such a compound's gap is typically 0.8 to 1.5 eV too narrow, and can close."], "caution": "Some of these results are doubtful; see the notes after them.", "structure": {"cell": {"a": 4.913, "b": 6.146, "c": 5.217, "beta": 90.25}, "sites": [["Li", "1a", 0, 0, 0], ["Li", "2c", -0.0008, 0.2538, 0.4857], ["Li", "2c", 0.4965, 0.2503, 0.8344], ["Cu", "1b", 0.4977, 0.5, 0.3507], ["P", "1a", 0.4921, 0, 0.3327], ["P", "1b", 0.9918, 0.5, 0.9783], ["O", "1a", 0.1784, 0, 0.3397], ["O", "1a", 0.594, 0, 0.0538], ["O", "1b", 0.0785, 0.5, 0.2643], ["O", "1b", 0.6784, 0.5, 0.9617], ["O", "2c", 0.1012, 0.2925, 0.8457], ["O", "2c", 0.6034, 0.2016, 0.4781]], "relaxed_in": "r²SCAN", "starting_structure": "a calculated one from the Materials Project"}, "values": {"r²SCAN_gap_without_the_coupling_eV": 2.46, "r²SCAN_gap_with_the_coupling_eV": 2.44, "valence_top_at": "near k = (0.5, 0.46, 0)", "conduction_bottom_at": "Γ", "valence_spin_splitting_meV": 4, "valence_spin_splitting_coefficient_α_eV_Å": 0.05, "conduction_spin_splitting_meV": 0, "conduction_spin_splitting_coefficient_α_eV_Å": "under 0.05"}, "ground_state": {"method": "r²SCAN", "program": "dft", "energy_above_hull_meV_per_atom": 29, "magnetic_order": "none"}, "notes_on_the_results": {"notes": ["r²SCAN's gap with the coupling, 2.44 eV, is well under HSE06's with spin–orbit coupling, 4.15, which can make the spin splittings many times too large.", "Without the coupling, neither edge is a threefold level that lies clear of the other bands, so no split-off energy is given.", "Spins at the valence edge: the band's two branches lie 4.3 meV apart. The edge lies 0.043 Å⁻¹ from the zone-boundary point k = (0.5, 0.5, 0), where time reversal makes them meet, and under 1 meV higher than the band there. Near that point they part by 2αk, with a linear coefficient α of 0.05 eV Å along [0 1 0], under 0.05 roughly along [3 0 1], and next to nothing at right angles to both. The spins mix Rashba's pattern with Dresselhaus's. Their component along any one axis makes up at most 63% of their squared length, with each direction of k weighted by its splitting squared. Rashba's pattern makes up 32% of the spins' squared length, with the same weights.", "Spins at the conduction edge: the band's two branches lie within 1 meV of each other. Near Γ they have no splitting that is linear in k, or one with a coefficient under 0.05 eV Å. The fit gives about 0.005, which is too small to be resolved here."]}, "run_times": {"this_property": ["r²SCAN+SOC single point with band energies (16 atoms, 60 k-points, with a search for the band edges over many further k-points): 53 s on 16 vCPUs (Intel Xeon)."]}}